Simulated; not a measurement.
{"formula": "C11H14N2O4", "space_group": "P2_1", "property": "effective masses", "method": {"name": "r²SCAN+rVV10 without spin–orbit coupling or phonons, as the bare bands' conductivity masses, averaged over each edge's carriers at 300 K", "program": "The DFT code and BoltzTraP2 26.3.1"}, "notes": ["A carrier's mass is the harmonic mean over directions.", "The distance to the next band is the least at one k-point, among the states within 0.1 eV of the edge.", "A density-of-states mass gives the effective density of states at 300 K, and can lie under the conductivity mass where a band isn't parabolic.", "Coordinates of k are in the reciprocal axes of the conventional cell.", "The remaining notes are on the crystal's structure and ground state.", "In a crystal of molecules, the gap in r²SCAN+rVV10 was typically 35 to 45% narrower than by G₀W₀ in our tests."], "structure": {"cell": {"a": 3.999, "b": 15.918, "c": 8.391, "beta": 96.76}, "sites": [["C", "2a", -0.0134, 0, 0.301], ["C", "2a", 0.0131, 0.148, 0.364], ["C", "2a", 0.0633, 0.928, 0.2018], ["C", "2a", 0.0814, 0.0809, 0.2668], ["C", "2a", 0.1653, 0.6364, 0.499], ["C", "2a", 0.1767, 0.4863, 0.5617], ["C", "2a", 0.1992, 0.6631, 0.1133], ["C", "2a", 0.2492, 0.5519, 0.4659], ["C", "2a", 0.2825, 0.8855, 0.9625], ["C", "2a", 0.4135, 0.9295, 0.8239], ["C", "2a", 0.4262, 0.6879, 0.2645], ["H", "2a", 0.0094, 0.7112, 0.0813], ["H", "2a", 0.0726, 0.6031, 0.1276], ["H", "2a", 0.0573, 0.8483, 0.9253], ["H", "2a", 0.1648, 0.7572, 0.4276], ["H", "2a", 0.2165, 0.0934, 0.1653], ["H", "2a", 0.2437, 0.4227, 0.5316], ["H", "2a", 0.2168, 0.9684, 0.7596], ["H", "2a", 0.378, 0.5394, 0.3624], ["H", "2a", 0.3509, 0.6567, 0.0138], ["H", "2a", 0.373, 0.4694, 0.1321], ["H", "2a", 0.3746, 0.1415, 0.7084], ["H", "2a", 0.4711, 0.8448, 0.0279], ["H", "2a", 0.4508, 0.2477, 0.7538], ["H", "2a", 0.4959, 0.8835, 0.7406], ["O", "2a", 0.0111, 0.8549, 0.2347], ["O", "2a", 0.0655, 0.2913, 0.3987], ["O", "2a", 0.1965, 0.9515, 0.0699], ["O", "2a", 0.3109, 0.2332, 0.2101], ["N", "2a", 0.1358, 0.2284, 0.3216], ["N", "2a", 0.2512, 0.699, 0.4056]], "relaxed_in": "r²SCAN+rVV10", "starting_structure": "a measured one from the Crystallography Open Database"}, "values": {"electron_mass_mₑ": 20, "electron_masses_by_direction_mₑ": {"at 7° from a": 13, "along b": 25, "at 7° from the normal to the ab plane": 28}, "electron_density_of_states_mass_mₑ": 14, "effective_density_of_conduction_states_at_300_K_per_cm3": 1.3e+21, "conduction_bottom_at": "zone-boundary point k = (0.5, 0, 0)", "distance_to_the_next_conduction_band_eV": 0.0, "hole_mass_mₑ": 7.7, "hole_masses_by_direction_mₑ": {"at 18° from c": 5.0, "at 18° from the normal to the bc plane": 6.4, "along b": 30}, "hole_density_of_states_mass_mₑ": 8.0, "effective_density_of_valence_states_at_300_K_per_cm3": 5.7e+20, "valence_top_at": "zone-boundary point k = (0.5, 0, 0)", "distance_to_the_next_valence_band_eV": 0.0}, "ground_state": {"method": "r²SCAN+rVV10", "program": "dft", "energy_above_hull_meV_per_atom": 268, "magnetic_order": "none"}, "notes_on_the_results": {"notes": ["The remaining notes are on the crystal's structure and ground state.", "Its volume ends 8% smaller than in the measured structure from which it began. The calculation leaves out thermal and zero-point expansion."], "on_the_method": {"known_error": "We have no test on crystals of molecules or on bands as narrow as its electrons' and holes', whose masses depend strongly on the functional, and whose real carriers often hop as small polarons."}}, "run_times": {"this_property": ["r²SCAN+rVV10 single point with band energies, 5 runs (62 atoms, 20 k-points): from 11 s (bands at 2 k-points) to 2.5 min (bands at 320 k-points) on 16 vCPUs, summing to 6.5 min.", "BoltzTraP2, band interpolation and Boltzmann transport (62 atoms, 4 bands, 130 irreducible k-points): 2 s on 4 vCPUs (AMD EPYC).", "Together these used 1.7 vCPU-hours."]}}